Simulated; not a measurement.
{"material": "amorphous Sb₃₈Ge₃₂Se₃₀", "family": "selector and phase-change alloys", "design": {"base": "Se", "second": "Ge", "second_percent": 32, "third": "Sb", "third_percent": 38, "fourth": null, "fourth_percent": 0}, "nominal_atomic_percent": {"Ge": 32.0, "Sb": 38.0, "Se": 30.0}, "method": "One cell of this glass, which learned potentials quenched from the melt and DFT then relaxed. One cell's values scatter about the glass's. The melts were cooled under a load, which was chosen to bring six trial glasses near their measured densities. So fast a quench leaves more disorder than a real glass has, and the composition may really crystallise or unmix. VASP then calculated the cells in r²SCAN+rVV10 at one k-point, without spin. A cell counts as relaxed if no force is over 0.15 eV/Å. A learned potential proposes how the ions follow a strain or a field, and directions in which it slides are pinned. That can leave one cell's modulus a fifth too high. The moduli are Voigt's averages, an upper bound. Neighbours are counted within 0.4 Å of the sum of their covalent radii but not across four-membered rings, and their means are over the atoms. The mean bond length averages each kind of bond's median. The formation energy is from the elements' crystals and molecules, whose runs had their own cutoff and k-meshes, with no correction. The electrons' responses are plain r²SCAN's. The spectrum is of independent electrons on a finer mesh, with the empty bands raised by HSE06's shift. Tauc's line is fitted where α is 100,000 to 400,000 per cm. The index is at 1550 nm, from that spectrum alone. The index leaves out the defects' absorption, below the Tauc gap or under 0.25 eV in r²SCAN. A nearly gapless cell's index can be a fifth from the others'.", "check_against_measurements": {"summary": "Against measurements on chalcogenide films and glasses, this method's mean error, and its root-mean-square error in a change, were: density 3% low and 4% (32 cases, and 1 with no value); Young's modulus 14% low and 20% (32 cases); index 7% high and 11% (18 cases); dielectric constant κ 4% high and 24% (8 cases, and 2 with no value); Tauc gap 22% low and 29% (27 cases). Over amorphous materials of all sorts, they were 1% high and 2% for 50 bond lengths, and 1% high and 13% for 53 coordination numbers. Between like materials the Tauc gap did no better than predicting no change. There were too few cases to judge dielectric constant κ. No formation energy or thermal conductivity was compared.", "properties": {"density": {"bar": "met", "least_change_taken_as_resolved": "10%"}, "Young's modulus": {"bar": "missed, with an error in a change of 20%, against a bar of 13% and 44% for predicting no change", "least_change_taken_as_resolved": "22%"}, "refractive index": {"bar": "missed, with an error in a change of 11%, against a bar of 3.5% and 22% for predicting no change", "least_change_taken_as_resolved": "13%"}, "mean bond length": {"bar": "missed, with an error in a change of 2.7% among films, against a bar of 2% and 22% for predicting no change", "least_change_taken_as_resolved": "4%"}, "mean coordination number": {"bar": "missed, with an error in a change of 13% (15% among films), against a bar of 10% and 69% for predicting no change", "least_change_taken_as_resolved": "17%"}}, "failed": {"Tauc gap, between like materials": "an error in a change of 29%, against a bar of 9% and 24% for predicting no change"}}, "atoms_in_the_cell": {"Ge": 32, "Sb": 38, "Se": 30}, "density_g_per_cm3": 5.328, "youngs_modulus_gpa": 34.141, "mean_coordination": 3.08, "mean_bond_length_angstrom": 2.627, "formation_energy_ev_per_atom": -0.007, "bulk_modulus_gpa": 23.905, "shear_modulus_gpa": 13.527, "failures": [], "structure_from_the_learned_potential": {"cubic_cell_side_angstrom": 14.217, "positions_angstrom": {"Ge": [[0.944, 9.867, 10.74], [9.592, 0.673, 12.517], [6.091, 12.028, 5.338], [3.767, 11.09, 4.94], [10.963, 11.554, 0.229], [6.466, 4.522, 12.7], [1.076, 6.285, 12.128], [8.891, 12.998, 9.11], [8.569, 5.4, 13.574], [13.587, 0.474, 4.045], [10.785, 5.09, 8.683], [3.679, 8.842, 1.542], [0.705, 9.334, 7.21], [2.668, 12.471, 8.361], [4.989, 9.495, 3.535], [7.334, 3.917, 10.521], [2.959, 10.395, 7.108], [12.745, 0.523, 0.486], [8.161, 13.52, 5.398], [6.491, 7.49, 4.0], [8.74, 5.716, 1.753], [1.309, 5.559, 4.019], [1.518, 3.101, 4.344], [9.297, 0.05, 3.259], [9.285, 7.304, 6.618], [4.603, 6.114, 12.945], [11.165, 13.346, 1.868], [10.162, 9.255, 0.779], [3.421, 9.846, 13.52], [9.331, 12.434, 12.815], [13.253, 11.699, 13.359], [8.724, 5.83, 9.825]], "Sb": [[7.342, 3.75, 2.874], [0.397, 13.492, 7.463], [8.482, 1.42, 10.199], [2.631, 3.146, 6.736], [6.162, 0.419, 11.619], [2.066, 11.965, 3.126], [12.961, 3.011, 6.945], [1.77, 0.004, 5.008], [7.219, 11.055, 13.841], [4.216, 13.366, 1.811], [12.711, 6.709, 9.661], [4.553, 12.261, 13.33], [9.03, 7.451, 11.972], [7.163, 9.598, 11.403], [11.402, 10.065, 4.956], [12.848, 12.887, 10.967], [0.81, 1.906, 8.602], [4.873, 14.03, 7.953], [13.708, 2.385, 2.118], [8.46, 1.946, 0.363], [3.74, 2.902, 2.786], [11.716, 8.273, 12.832], [3.088, 5.937, 7.333], [12.151, 1.229, 12.214], [5.74, 2.255, 13.828], [1.146, 8.842, 2.308], [6.43, 12.015, 9.48], [4.149, 1.652, 10.068], [12.382, 5.676, 13.946], [4.491, 8.39, 11.48], [9.635, 2.545, 4.233], [10.389, 11.383, 10.614], [11.344, 6.009, 2.459], [6.936, 10.297, 7.24], [5.487, 2.324, 6.298], [0.598, 9.479, 13.461], [0.293, 6.723, 7.347], [4.269, 6.264, 1.397]], "Se": [[2.922, 4.664, 12.115], [11.895, 8.76, 2.512], [2.523, 1.148, 1.293], [10.182, 5.148, 6.364], [10.479, 4.289, 12.688], [12.014, 0.871, 5.807], [13.617, 10.315, 8.943], [11.234, 2.777, 8.938], [6.968, 7.391, 1.602], [13.482, 6.344, 4.976], [6.75, 11.08, 3.171], [13.988, 10.322, 5.281], [1.217, 6.181, 1.672], [11.106, 8.692, 7.249], [13.856, 4.738, 10.803], [0.406, 13.299, 0.229], [5.128, 1.082, 4.05], [9.59, 12.255, 6.851], [4.675, 8.97, 7.85], [7.53, 7.118, 8.219], [3.026, 6.988, 4.938], [11.179, 3.13, 2.009], [2.611, 11.695, 10.622], [12.771, 12.526, 3.378], [8.67, 8.365, 4.616], [7.614, 14.046, 1.595], [5.413, 3.763, 9.107], [6.389, 5.233, 4.886], [1.792, 7.69, 10.068], [8.127, 1.421, 6.492]]}}, "structure_relaxed_by_dft": {"cubic_cell_side_angstrom": 14.269, "positions_angstrom": {"Ge": [[1.067, 9.825, 10.856], [9.608, 0.779, 12.604], [6.25, 11.949, 5.342], [3.86, 11.084, 4.982], [10.974, 11.607, 0.072], [6.467, 4.587, 12.84], [1.049, 6.172, 12.049], [9.133, 13.261, 8.924], [8.623, 5.485, 13.616], [13.619, 0.417, 4.006], [10.783, 5.061, 8.695], [3.675, 8.863, 1.62], [0.694, 9.367, 7.328], [2.672, 12.53, 8.361], [5.066, 9.489, 3.553], [7.241, 3.954, 10.627], [2.991, 10.416, 7.147], [12.838, 0.51, 0.476], [8.334, 13.441, 5.275], [6.525, 7.473, 3.977], [8.865, 5.824, 1.745], [1.349, 5.556, 4.034], [1.492, 3.085, 4.481], [9.402, 0.065, 3.178], [9.2, 7.326, 6.724], [4.537, 6.132, 13.075], [11.224, 13.358, 1.776], [10.156, 9.272, 0.412], [3.408, 9.906, 13.657], [9.329, 12.578, 12.76], [13.317, 11.731, 13.344], [8.681, 5.795, 9.84]], "Sb": [[7.461, 3.816, 2.858], [0.384, 13.49, 7.407], [8.41, 1.554, 10.345], [2.746, 3.189, 6.822], [6.137, 0.496, 11.736], [2.095, 11.899, 3.198], [13.049, 3.008, 6.921], [1.783, 14.217, 4.97], [7.255, 11.178, 13.866], [4.257, 13.326, 1.894], [12.778, 6.644, 9.654], [4.532, 12.339, 13.399], [8.989, 7.509, 11.929], [7.072, 9.668, 11.424], [11.256, 10.094, 5.431], [12.908, 13.01, 10.959], [0.837, 1.85, 8.574], [4.917, 14.102, 8.064], [13.695, 2.391, 2.127], [8.363, 2.031, 0.381], [3.743, 2.893, 2.912], [11.733, 8.251, 12.541], [3.099, 6.013, 7.37], [12.197, 1.252, 12.275], [5.634, 2.312, 13.888], [1.157, 8.894, 2.456], [6.659, 12.183, 9.474], [4.06, 1.636, 10.193], [12.424, 5.739, 13.854], [4.429, 8.44, 11.607], [9.757, 2.567, 4.241], [10.433, 11.541, 10.578], [11.483, 6.279, 2.333], [7.0, 10.301, 7.359], [5.65, 2.283, 6.469], [0.598, 9.472, 13.657], [0.268, 6.718, 7.311], [4.16, 6.269, 1.497]], "Se": [[2.908, 4.572, 12.261], [11.773, 8.888, 2.195], [2.604, 1.058, 1.397], [10.26, 5.256, 6.352], [10.509, 4.337, 12.695], [12.099, 0.839, 5.819], [13.675, 10.236, 9.154], [11.244, 2.736, 8.86], [7.107, 7.492, 1.624], [13.53, 6.384, 4.914], [6.851, 11.046, 3.141], [13.834, 10.515, 5.555], [1.312, 6.153, 1.636], [10.837, 8.788, 7.699], [13.992, 4.597, 10.641], [0.435, 13.314, 0.191], [5.274, 1.185, 4.151], [9.994, 12.305, 6.677], [4.744, 9.023, 7.96], [7.369, 6.92, 8.185], [3.003, 7.068, 4.972], [11.167, 3.12, 1.964], [2.579, 11.812, 10.638], [12.745, 12.519, 3.401], [8.656, 8.397, 4.703], [7.618, 14.158, 1.602], [5.265, 3.793, 9.278], [6.403, 5.265, 4.879], [1.854, 7.633, 10.018], [8.264, 1.233, 6.456]]}}, "run_times": ["melt and quench on a learned NEP in LAMMPS, and an anneal on PET-MAD-S 1.6, 6 runs (100 atoms): 1,027 to 1,711 s each on 4 vCPUs (AMD EPYC).", "r²SCAN+rVV10 relaxation in VASP, 6 runs (100 atoms): 869 to 1,860 s each on 16 vCPUs (AMD EPYC, Intel Xeon).", "r²SCAN response to a field in VASP (100 atoms): 1,433 s on 16 vCPUs (Intel Xeon).", "r²SCAN+rVV10 force constants in VASP (100 atoms): 871 s on 16 vCPUs (AMD EPYC).", "r²SCAN+rVV10 elastic constants in VASP, 6 runs (100 atoms): 1,030 to 1,401 s each on 16 vCPUs (AMD EPYC).", "HSE06 levels in VASP, 4 runs (100 atoms): 123 to 285 s each on 16 vCPUs (AMD EPYC, Intel Xeon).", "r²SCAN optical spectrum in VASP, 4 runs (100 atoms): 259 to 647 s each on 16 vCPUs (AMD EPYC, Intel Xeon).", "r²SCAN response to a field in VASP, with no result, 3 runs: 56 to 177 s each on 16 vCPUs (AMD EPYC, Intel Xeon)."]}